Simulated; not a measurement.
{"formula": "Zr6Co2Au", "space_group": "Immm", "property": "relaxed structure and formation energy", "method": {"name": "r²SCAN", "program": "our DFT code", "known_error": "On magnetic metals in our tests, it missed measured formation enthalpies by 0.08 eV per atom and volumes by 2% on average. Its competing phases and elements may have used any of our builds. Put on one zero, their energies agreed within 0.13 meV per atom in nine of ten, but about one magnetic run in fifty ended in another state."}, "notes": ["A learned potential took the relaxation's first steps, and DFT finished it. No distortion of lower symmetry was looked for, except any that an order of spins or orbitals brings, so the crystal may be unstable against one.", "The values with spin–orbit coupling rest on a further run, with no atom moved and the spins started along c. All the others leave it out. In our tests on six compounds, our DFT code and VASP differed by 0.01 eV per atom on average in the coupling's effect on the formation energy.", "The hull is built from a list of measured and predicted phases of these elements, in the same method. Most of those were relaxed by a learned potential and then loosely by DFT, which in a few left the potential's cell as it was.", "In our tests the cohesive energies of 22 transition metals missed by 0.4 eV per atom on average, and a compound carries its elements' errors in proportion.", "The states at the Fermi level are averaged over about 0.1 eV.", "A label such as Zr1 counts that element's sites, in the structure's order.", "The formation energy is relative to ω-Zr (lower in r²SCAN than its usual form), ferromagnetic fcc Co (lower in r²SCAN than its usual form) and fcc Au.", "Our list of phases has no other structure of this formula, so none was compared.", "r²SCAN puts the magnetic metals Cr, Fe and Co too low in energy beside many of their compounds, so one that has been made can seem unstable, most of all where that element is among its competing phases. In our tests, the formation energies of CoSb, Co₂P, Zr₂Co, HfCo₂, FeGe, FeSi and Cr₃Si lay about 0.1 to 0.2 eV per atom above measured ones, but those of Pt's alloys with Cr or Fe (CrPt₃, FePt, FePt₃ and Fe₃Pt) lay about as far below."], "caution": "Some of these results are doubtful; see the notes after them.", "values": {"formation_energy_eV_per_atom": -0.239, "energy_above_hull_meV_per_atom": 69, "cohesive_energy_eV_per_atom": 5.46, "band_gap_eV": 0.0, "states_at_fermi_level_per_eV_per_atom": 0.79, "unenhanced_sommerfeld_coefficient_mJ_per_K2_per_mol_of_atoms": 1.87, "density_g_per_cm3": 8.13, "volume_Å3_per_atom": 19.57, "magnetic_order": "antiferromagnetic", "kind_of_order_is_decided_in_this_method": true, "net_moment_μB_per_formula_unit": 0.0, "formation_energy_with_spin_orbit_eV_per_atom": -0.252, "band_gap_with_spin_orbit_eV": 0.0, "states_at_fermi_level_with_spin_orbit_per_eV_per_atom": 0.86, "dimensions_of_bonding": 3, "is_polar": false, "nearest_neighbours_Å": {"Co–Co": 2.52, "Zr–Co": 2.55, "Zr–Au": 2.85}, "neighbours": {"Zr1": "2 Co at 2.60 and 2.94 Å, 2 Au at 2.85 and 3.15 Å and 9 Zr at 3.10 to 3.41 Å", "Zr2": "3 Co (1 at 2.55 and 2 at 2.69 Å), 1 Au at 3.06 Å and 10 Zr at 3.10 to 3.63 Å", "Zr3": "3 Co (2 at 2.62 and 1 at 2.84 Å), 2 Au at 2.99 and 3.15 Å and 10 Zr at 3.23 to 3.63 Å", "Co1": "8 Zr (2 at 2.60, 4 at 2.69 and 2 at 2.84 Å), 1 Co at 2.72 Å and 1 Au at 2.94 Å", "Co2": "1 Co at 2.52 Å and 8 Zr (2 at 2.55, 4 at 2.62 and 2 at 2.94 Å)", "Au1": "12 Zr (4 at 3.06 and 8 at 3.15 Å) [icosahedron]", "Au2": "8 Zr (4 at 2.85 and 4 at 2.99 Å) and 2 Co at 2.94 Å"}, "lowest_mixture_of_other_formulas": [{"formula": "Zr3Au", "space_group": "Pm-3n", "share_of_atoms": 0.444, "formation_energy_eV_per_atom": -0.375, "structure_is_from": "the Materials Project"}, {"formula": "ZrCo", "space_group": "Pm-3m", "share_of_atoms": 0.444, "formation_energy_eV_per_atom": -0.318, "structure_is_from": "the Materials Project"}, {"formula": "Zr", "share_of_atoms": 0.111}], "energy_above_that_mixture_meV_per_atom": 69}, "structure": {"cell": {"a": 8.308, "b": 8.6, "c": 9.862}, "sites": [["Zr", "8l", 0, 0.3015, 0.2316], ["Zr", "8m", 0.1922, 0, 0.1709], ["Zr", "8n", 0.3025, 0.3123, 0], ["Co", "4g", 0, 0.158, 0], ["Co", "4i", 0, 0, 0.3723], ["Au", "2b", 0, 0.5, 0.5], ["Au", "2d", 0.5, 0, 0.5]], "relaxed_in": "r²SCAN", "before_relaxation": {"source": "a calculated one from the Alexandria database", "space_group": "Immm", "cell": {"a": 8.328, "b": 8.63, "c": 9.885}, "sites": [["Zr", "8l", 0, 0.3021, 0.2354], ["Zr", "8m", 0.194, 0, 0.1721], ["Zr", "8n", 0.2999, 0.3105, 0], ["Co", "4g", 0, 0.1565, 0], ["Co", "4i", 0, 0, 0.3737], ["Au", "2b", 0, 0.5, 0.5], ["Au", "2d", 0.5, 0, 0.5]]}}, "notes_on_the_results": {"notes": ["DFT often gives a metal weak moments that the real one lacks, so this one's may not be real.", "Spin–orbit coupling takes its largest spin moment from 0.27 to 0.14 μB."]}, "run_times": {"relaxation_and_ground_state": ["The learned potential PET-OMat, first guess at the structure, which DFT may not use (18 atoms): 9 s on 4 vCPUs (AMD EPYC).", "Our DFT code, r²SCAN single point, 3 runs (18 atoms): from 18 s (5×5×5 k-mesh, light settings) to 62 s (3×3×3 k-mesh, spin-polarised) on 4 vCPUs, summing to 1.8 min.", "Our DFT code, r²SCAN single point, 20 runs: from 26 s (18 atoms, 288 k-points) to 4.3 min (36 atoms, 144 k-points, spin-polarised) on 16 vCPUs (Intel Xeon), summing to 36 min.", "Our DFT code, r²SCAN relaxation (18 atoms, 5×5×5 k-mesh, 5 steps): 25 s on 16 vCPUs (Intel Xeon).", "Our DFT code, r²SCAN single point with band energies (36 atoms, 144 k-points, bands at 106 k-points, spin-polarised): 3.7 min on 16 vCPUs (Intel Xeon).", "Our DFT code, r²SCAN single point with density of states (36 atoms, 30 k-points, 240-point k-mesh for the density of states, spin-polarised): 88 s on 16 vCPUs (Intel Xeon).", "Our DFT code, r²SCAN+SOC single point with density of states (36 atoms, 30 k-points, 240-point k-mesh for the density of states): 14 min on 16 vCPUs (Intel Xeon).", "Together these used 15 vCPU-hours."]}}